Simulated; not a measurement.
{"formula": "PbInGaF6", "space_group": "P312", "property": "band gap", "method": {"name": "HSE06, without phonons or spin–orbit coupling, but for the values that name the coupling", "program": "dft", "known_error": "In our tests on ten halides of Tl or Pb, HSE06 without spin–orbit coupling missed the measured gap by 0.3 eV on average, either way."}, "notes": ["HSE06's band edges were sought on its k-mesh, at points where the ground state's bands lie at or near their edges, and where its own levels pointed to a narrower gap. So a place that symmetry doesn't fix is usually taken from those bands, and is only rough.", "The change that spin–orbit coupling makes to the gap is from HSE06 made self-consistent with it.", "In our tests on five halides of Tl or Pb, HSE06's gap with the coupling was 0.4 to 1.0 eV narrower than the measured one.", "Coordinates of k are in the reciprocal axes of the conventional cell."], "structure": {"cell": {"a": 5.991, "c": 5.311}, "sites": [["Pb", "1a", 0, 0, 0], ["In", "1d", "1/3", "2/3", 0.5], ["Ga", "1e", "2/3", "1/3", 0], ["F", "6l", 0.4, 0.0747, 0.7976]], "relaxed_in": "r²SCAN", "starting_structure": "a calculated one from the Alexandria database"}, "values": {"band_gap_eV": 4.23, "gap_type": "indirect", "valence_top_at": "near k = (0.33, 0.33, 0.25)", "conduction_bottom_at": "L", "least_direct_gap_eV": 4.41, "least_direct_gap_at": "L", "band_gap_with_spin_orbit_eV": 3.91, "least_direct_gap_with_spin_orbit_eV": 4.11}, "ground_state": {"method": "r²SCAN", "program": "dft", "energy_above_hull_meV_per_atom": 93, "band_gap_eV": 3.53, "band_gap_with_spin_orbit_eV": 3.21, "magnetic_order": "none"}, "run_times": {"this_property": ["HSE06 single point with band energies, 2 runs (9 atoms, bands at 2 k-points): 19 s (24 k-points) and 30 s (4×4×4 k-mesh) on 16 vCPUs (Intel Xeon).", "HSE06+SOC single point with band energies (9 atoms, 24 k-points, bands at 2 k-points): 2.6 min on 16 vCPUs (Intel Xeon).", "Together these used 55 vCPU-minutes."]}}